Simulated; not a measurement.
{"formula": "AcCoSn2", "space_group": "Cmcm", "property": "electric field gradients and quadrupole couplings", "method": {"name": "r²SCAN", "program": "dft", "known_error": "In our tests on 74 crystals, none a known magnet or with a U, 83 quadrupole couplings lay typically 10% from the measured ones, but small ones can be far off, and in four salts with nearly degenerate d orbitals Fe's Mössbauer splittings were mostly 1.6 to 3 times too large."}, "notes": ["The gradients are for atoms at rest. Vzz is the tensor's principal value of largest size. A coupling is the size of eQVzz/h, for the isotope's tabulated quadrupole moment Q (Stone, IAEA, INDC(NDS)-0833, 2021). A site's number counts its element's sites in the structure's order.", "Spin–orbit coupling is left out, which can move the gradients at and beside Sn. In our tests it moved some heavy elements' by next to nothing, and Bi's in Bi₂Se₃ by over half.", "We haven't compared a gradient at Ac with measurement, so the known error doesn't cover it.", "The gradients are those of the magnetic state, whose order, uneven filling of the orbitals or slight distortion can give a site a gradient or an asymmetry that the structure's symmetry forbids. Where it makes a site's atoms differ, the largest is given. An NQR line leaves out the hyperfine field of that order, which would split it.", "The remaining notes are on the crystal's structure and ground state.", "r²SCAN puts the magnetic metals Cr, Fe and Co too low in energy beside many of their compounds, so one that has been made can seem unstable, most of all where that element is among its competing phases."], "caution": "Some of these results are doubtful; see the notes after them.", "values": {"sites": {"Ac": {"Vzz_1e21_V_per_m2": 7.56, "asymmetry": 0.94}, "Co": {"Vzz_1e21_V_per_m2": 0.51, "asymmetry": 0.4, "Vzz_axis": "at 90° to its shortest bond (to Sn)", "isotope": "59Co", "quadrupole_coupling_size_MHz": 5.15, "highest_NQR_line_MHz": 1.09}, "Sn1": {"Vzz_1e21_V_per_m2": 13.0, "asymmetry": 0.22}, "Sn2": {"Vzz_1e21_V_per_m2": -16.5, "asymmetry": 0.2}}}, "structure": {"cell": {"a": 4.659, "b": 18.937, "c": 4.606}, "sites": [["Ac", "4c", 0, 0.111, 0.25], ["Co", "4c", 0, 0.3199, 0.25], ["Sn", "4c", 0, 0.4542, 0.25], ["Sn", "4c", 0, 0.75, 0.25]], "relaxed_in": "r²SCAN", "starting_structure": "a calculated one, made by putting other elements into a structure from the Materials Project or the Crystallography Open Database and relaxing it with the learned potential PET-OMat"}, "ground_state": {"method": "r²SCAN", "program": "dft", "energy_above_hull_meV_per_atom": 8, "magnetic_order": "antiferromagnetic"}, "notes_on_the_results": {"notes": ["At Co, a coarser mesh of k-points changes the gradient by 17%.", "By Löwdin's projections, Co's d orbitals hold 7.88 electrons, and dxy + dx²−y² − (dxz + dyz)/2 − dz² is 0.00, with z along the axis of Vzz. These counts move charge from anions to cations, so they compare only between sites with like neighbours, and to about 0.03 electron. A positive imbalance makes Vzz more positive, but uneven p orbitals, which aren't counted, often outweigh it.", "At Ac, Sn1 and Sn2, a coarser mesh of k-points may change the gradient by up to a quarter, or by 0.04 × 10²¹ V/m² where it is small.", "Where the asymmetry is near 1, Vzz's sign and axis say little.", "The remaining notes are on the crystal's structure and ground state.", "Only some starts reach its moments, and DFT often gives such a metal moments that the real one lacks, so this one's may not be real.", "In its magnetic order, a distortion strains the crystal by up to 0.2% and shifts atoms by up to 0.01 Å, which is averaged out in the structure that is given."]}, "run_times": {"this_property": ["r²SCAN single point with electric field gradients, 2 runs (16 atoms, spin-polarised): 2.8 min (540 k-points) and 3.0 min (240 k-points) on 16 vCPUs.", "r²SCAN single point (16 atoms, 240 k-points, spin-polarised): 5.3 min on 16 vCPUs (Intel Xeon).", "Together these used 2.9 vCPU-hours."]}}